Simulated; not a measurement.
{"series": "CH2C(O)CC(C)O*, on the clean faces of conductors", "what_changes": "the face", "about": "These values are gathered from the members' own records, and the series may have further members that aren't given here. A pair of members is compared in the methods that have both. The methods disagree on it if two put it in opposite orders, each by more than any stated margin, and it's otherwise too close to tell if one is within that margin. Signs are counted likewise. A percentage is null where the mean size is within the margin. Agreement between methods doesn't show that they're right.", "quantities": [{"quantity": "the energy of 5 CH4(g) + 2 H2O(g) → CH2C(O)CC(C)O* + 11 H2(g), in eV", "methods_and_checks": ["Plane-wave PAW DFT. rev-vdW-DF2 made the structures and vibrations, from starts that learned potentials proposed, and r²SCAN+rVV10, optB88-vdW and RPBE are single points on those structures. optB88-vdW is close kin to rev-vdW-DF2, so their agreement shows little, and RPBE has no dispersion, so it binds large fragments too weakly. A star marks what is adsorbed. Each fragment is alone in its cell on a clean face, where a film that grows is crowded and rough. Energies are electronic, with no zero-point energy unless they say so. Against 9 binding energies of H, O and small molecules on Ru, Rh and Ir, derived from measurements, the mean absolute error was 0.33 eV (29% of the mean size) in rev-vdW-DF2, 0.49 (43%) in r²SCAN+rVV10, 0.33 (29%) in optB88-vdW and 0.29 (25%) in RPBE. In rev-vdW-DF2, all of them were too strong. RPBE's error is mostly that of NH₃ and two alkanes, which it binds too weakly or not at all. In rev-vdW-DF2, 7 differences between them of over 0.2 eV (0.61 on average) were 25% off, and 100% had the right sign. So rev-vdW-DF2 missed our pass mark (0.2 eV and 25%, with differences under 50% off and 85% right in sign). Trends between faces are barely tested. No measured case had a halogen, a precursor or a large ligand, or was on Mo or a compound."], "members": [{"member": "Mo(110)", "rev-vdW-DF2": 4.46, "r²SCAN+rVV10": 4.97, "optB88-vdW": 4.47, "RPBE": 6.98}, {"member": "Mo(321)", "rev-vdW-DF2": 3.33, "r²SCAN+rVV10": 3.84, "optB88-vdW": 3.48, "RPBE": 6.07}], "agreement": {"margin": 0.05, "all methods but RPBE": {"on_each_member's_sign": {"agree": 2, "disagree": 0}, "on_each_pair's_order": {"agree": 1, "disagree": 0}}, "all methods": {"on_each_member's_sign": {"agree": 2, "disagree": 0}, "on_each_pair's_order": {"agree": 1, "disagree": 0}}, "r²SCAN+rVV10 against rev-vdW-DF2": {"on_each_member's_sign": {"agree": 2, "disagree": 0}, "on_each_pair's_order": {"agree": 1, "disagree": 0}, "mean_difference": 0.51, "mean_absolute_difference_as_percent_of_the_mean_size": 13.1, "mean_absolute_difference_in_changes_between_members_as_percent_of_their_mean_size": 0.0}, "optB88-vdW against rev-vdW-DF2": {"on_each_member's_sign": {"agree": 2, "disagree": 0}, "on_each_pair's_order": {"agree": 1, "disagree": 0}, "mean_difference": 0.08, "mean_absolute_difference_as_percent_of_the_mean_size": 2.1, "mean_absolute_difference_in_changes_between_members_as_percent_of_their_mean_size": 12.4}, "RPBE against rev-vdW-DF2": {"on_each_member's_sign": {"agree": 2, "disagree": 0}, "on_each_pair's_order": {"agree": 1, "disagree": 0}, "mean_difference": 2.63, "mean_absolute_difference_as_percent_of_the_mean_size": 67.5, "mean_absolute_difference_in_changes_between_members_as_percent_of_their_mean_size": 19.5}}}]}